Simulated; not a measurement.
{"formula": "AgZn3F8", "space_group": "Cm", "property": "magnetic ordering temperature, exchange couplings and magnons", "method": {"name": "r²SCAN fit to collinear orders' energies, with a classical Monte Carlo", "program": "The DFT code and UppASD 6.0.2", "known_error": "Our tests had too few crystals with such spins to give its error."}, "notes": ["These values belong to the calculated collinear order, which may well not be the real one, and another order would have others.", "The couplings are from the energies of collinear orders, with the relaxed crystal held. 16 runs were made, in cells of up to 48 atoms. The k-meshes have 112 to 225 points.", "The model leaves out anisotropy, which can hold a collinear order against a small gain.", "The Curie–Weiss temperature is much rougher than an ordering temperature, and can have the wrong sign where couplings compete.", "A coupling's neighbours are the number of such pairs that an atom of its first site has, on average.", "With the same couplings, quantum spins S would have mean-field and Curie–Weiss temperatures (S + 1)/S times as large as these classical ones.", "The remaining notes are on the crystal's structure and ground state.", "r²SCAN can choose the wrong magnetic order, or give one to a crystal that really has none."], "caution": "Some of these results are doubtful; see the notes after them.", "structure": {"cell": {"a": 12.468, "b": 3.994, "c": 6.457, "beta": 96.57}, "sites": [["Ag", "2a", 0, 0, 0], ["Zn", "2a", 0.1408, 0, 0.4745], ["Zn", "2a", 0.308, 0, 0.8685], ["Zn", "2a", 0.4462, 0, 0.4643], ["F", "2a", 0.1461, 0, 0.1707], ["F", "2a", 0.1538, 0, 0.783], ["F", "2a", 0.299, 0, 0.5367], ["F", "2a", 0.4052, 0, 0.1474], ["F", "2a", 0.4733, 0, 0.7868], ["F", "2a", 0.6087, 0, 0.4561], ["F", "2a", 0.8359, 0, 0.8728], ["F", "2a", 0.9716, 0, 0.4378]], "relaxed_in": "r²SCAN", "starting_structure": "a calculated one from the Alexandria database"}, "values": {"curie_temperature_K": null, "mean_field_temperature_K": null, "curie_weiss_temperature_K": 3.6, "model_keeps_the_order": false, "magnon_bandwidth_meV": null, "mean_spins_with_what_they_induce_μB": {"Ag": 1.0}, "chief_couplings": [{"pair": "Ag–Ag", "distance_Å": 3.99, "neighbours": 2, "J_meV": 0.41}, {"pair": "Ag–Ag", "distance_Å": 6.46, "neighbours": 2, "J_meV": 0.06}, {"pair": "Ag–Ag", "distance_Å": 6.55, "neighbours": 4, "J_meV": 0.02}, {"pair": "Ag–Ag", "distance_Å": 7.59, "neighbours": 4, "J_meV": 0.01}, {"pair": "Ag–Ag", "distance_Å": 7.99, "neighbours": 2, "J_meV": -0.01}, {"pair": "Ag–Ag", "distance_Å": 8.68, "neighbours": 4, "J_meV": -0.03}]}, "ground_state": {"method": "r²SCAN", "program": "dft", "energy_above_hull_meV_per_atom": 94, "magnetic_order": "ferromagnetic", "kind_of_order_is_decided_in_this_method": false}, "notes_on_the_results": {"notes": ["They are fitted to E = −Σ J e·e over pairs of unit vectors, so a positive J favours parallel spins. There are 6 couplings, out to 8.7 Å, which take in those of longer bonds. The fit misses the energies by 0.00 meV per spin, where those energies span 0.97 meV per spin. Divalent silver is like divalent copper, for which KCuF₃ came out over four times too warm, and it has hardly been tested here.", "All of one atom's couplings add up to: Ag +0.94 meV.", "Cooled in UppASD, the model ends in another collinear order, 0.04 meV per spin below this order. That gain is 7.9% of the cooled state's energy. In that state the Ag–Ag pairs at 6.55 Å that are parallel in this order have a mean cosine of −1.00, and the Ag–Ag pairs at 8.68 Å that are parallel in this order have a mean cosine of −1.00.", "In a classical Monte Carlo (UppASD) the cooled state orders at 1.9 K, against 3.9 K in mean field. Since that state isn't the collinear order that was calculated, neither of its temperatures is given as a value. In one direction the order has next to no stiffness, so the Monte Carlo's figure depends much on the shape of the sample that was simulated, and isn't given as a value.", "The remaining notes are on the crystal's structure and ground state.", "The magnetic order is undecided, since the lowest states are too close to rank with confidence.", "The gap depends on the order: in r²SCAN and on the same k-points, another state, with opposed spins and no net moment, has a gap that is 0.05 eV wider.", "Without a U, the gap in r²SCAN of a compound with moments on an open d shell can be several times too narrow."]}, "run_times": {"this_property": ["r²SCAN single point, 10 runs (spin-polarised): from 2.8 min (36 atoms, 147 k-points) to 10 min (24 atoms, 210 k-points) on 4 vCPUs (Intel Xeon), summing to 65 min.", "r²SCAN single point, 6 runs (spin-polarised): from 2.0 min (36 atoms, 140 k-points) to 5.4 min (48 atoms, 112 k-points) on 16 vCPUs (Intel Xeon), summing to 21 min.", "UppASD, classical Heisenberg Monte Carlo temperature scan with the model's ground state (1 spin and 9 couplings per cell, supercells of some thousands of spins): 88 s on 16 vCPUs (AMD EPYC).", "Together these used 10 vCPU-hours."]}}